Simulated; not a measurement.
{"formula": "Ti2I3Cl3", "space_group": "Amm2", "property": "refractive index and optical absorption", "method": {"name": "r²SCAN+U+rVV10 by independent particles, moved to HSE06's gap, without excitons, local fields, phonons or spin–orbit coupling", "program": "dft", "known_error": "We have no test on magnets, and in our tests on 54 other crystals with direct gaps over 1.2 eV, it missed the refractive index measured below the gap by 3% on average."}, "notes": ["In a magnet one shift for all transitions is crude, and those within an ion's own shell, which colour many such crystals, are missing. Local fields would lower the index and the absorption most for light polarised perpendicular to its chains. If p, d or f levels of I form a band edge, spin–orbit coupling mixes them, which can brighten a weak or forbidden transition, though not one that parity forbids.", "HSE06 can hold up moments and open a false gap in a compound that is really a metal, as many with one d electron or a mixed valence are.", "The onsets share the error of HSE06's gap. In our tests on 44 magnetic insulators of 3d metals, HSE06 missed the measured gap, mostly an edge of absorption, by 0.7 eV on average, and was usually too wide.", "The remaining notes are on the crystal's structure and ground state.", "In our tests on five chlorides and bromides, the gap in r²SCAN with a U was up to 1.5 eV too narrow.", "r²SCAN+U+rVV10 can choose the wrong magnetic order, or give one to a crystal that really has none.", "A U can give moments to a compound with one d electron that really has none, as it does the metal SrVO₃, and VO₂, whose ions really pair."], "structure": {"cell": {"a": 6.215, "b": 11.809, "c": 6.922}, "sites": [["Ti", "4c", 0.2462, 0, 0], ["I", "2a", 0, 0, 0.3381], ["I", "4e", 0.5, 0.171, 0.1588], ["Cl", "2b", 0.5, 0, 0.7264], ["Cl", "4d", 0, 0.1388, 0.8571]], "relaxed_in": "r²SCAN+U+rVV10 (U = 1.4 eV on Ti)", "starting_structure": "a calculated one from the Open Quantum Materials Database"}, "values": {"refractive_index_at_long_wavelengths": 2.14, "electronic_permittivity": 4.56, "refractive_index_at_589_nm": 2.33, "refractive_index_at_589_nm_by_polarisation": {"along a": 2.5, "along b": 2.27, "along c": 2.21}, "birefringence_at_long_wavelengths": 0.165, "birefringence_at_589_nm": 0.288, "abbe_number": null, "onset_of_direct_absorption_at_1_per_μm_eV": 2.24, "onset_above_band_gap_eV": 0.0, "onset_of_direct_absorption_at_10_per_μm_eV": 2.86, "direct_absorption_at_589_nm_per_μm": 0, "efficiency_of_an_ideal_solar_cell_0.5_μm_thick_by_direct_absorption_percent": 16.2}, "ground_state": {"method": "r²SCAN+U+rVV10", "program": "dft", "energy_above_hull_meV_per_atom": 49, "magnetic_order": "antiferromagnetic"}, "notes_on_the_results": {"notes": ["Every transition is moved up by 0.82 eV, which makes the least direct gap 2.24 eV, as in HSE06. That is also its band gap.", "The transition across r²SCAN+U+rVV10's least direct gap is weak: its Kane energy 2|p|²/m is 0.05 eV, as a mean over polarisations (0.13 along a, 0.01 along b and 0.01 along c). Several states lie at each end, and the Kane energy is summed over those at one end. The first transition at that point whose mean Kane energy is 1 eV or more lies 1.90 eV higher.", "The polarisations' onsets lie close together: their spread, from where one reaches 1 per μm to where all do, is 0.05 eV.", "Up to 9 eV, the mean ε₂, smoothed by 0.1 eV, has 7 peaks, of which the lowest in energy and the most prominent are 0.50 at 2.4 eV, 2.0 at 3.0 eV, 4.5 at 4.2 eV and 4.1 at 5.8 eV.", "The mean index rises by 0.1062 from 656 to 486 nm, for an Abbe number of 12.5, which doesn't count, since the crystal absorbs at or near those wavelengths.", "Sunlight (AM1.5G) offers 9.9 mA/cm² above the band gap of 2.24 eV, of which a film 500 nm thick on a mirror, with no reflection at its front, absorbs 9.1. With only the radiative loss of a perfect absorber with that gap, a film's efficiency would be 16.2%."]}, "run_times": {"this_property": ["HSE06 single point with band energies (16 atoms, 18 k-points, bands at 8 k-points, spin-polarised): 47 s on 16 vCPUs (AMD EPYC).", "r²SCAN+U+rVV10 single point with independent-particle optics (16 atoms, 72 k-points, 204 bands, k·p interpolation between the k-points, spin-polarised): 3.2 min on 16 vCPUs (Intel Xeon).", "r²SCAN+U+rVV10 single point with independent-particle optics (16 atoms, 72 k-points, 1 k-point for the optics, 46 empty bands, spin-polarised): 1.9 min on 16 vCPUs (Intel Xeon).", "Together these used 95 vCPU-minutes."]}}